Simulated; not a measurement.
{"formula": "KCoRhSe3", "space_group": "P2_1/m", "property": "refractive index and optical absorption", "method": {"name": "r²SCAN by independent particles, moved to HSE06's gap, without excitons, local fields, phonons or spin–orbit coupling", "program": "dft", "known_error": "We have no test on magnets, and in our tests on 54 other crystals with direct gaps over 1.2 eV, it missed the refractive index measured below the gap by 3% on average."}, "notes": ["HSE06 can open a false gap in a magnetic chalcogenide, pnictide or intermetallic compound of V, Cr, Fe, Co or Ni that is really a metal, or make a real gap far too wide: in one of our tests three times the measured one.", "The onsets share the error of HSE06's gap. In our tests on 44 magnetic insulators of 3d metals, HSE06 missed the measured gap, mostly an edge of absorption, by 0.7 eV on average, and was usually too wide.", "The remaining notes are on the crystal's structure and ground state.", "r²SCAN's large moments can open a gap in a chalcogenide or pnictide of Fe, Co or Ni that is really a metal, as FeSe is, though a real gap may also be over twice as wide.", "r²SCAN can choose the wrong magnetic order, or give one to a crystal that really has none.", "r²SCAN puts the magnetic metals Cr, Fe and Co too low in energy beside many of their compounds, so this crystal's energy above the hull may be too high."], "caution": "Some of these results are doubtful; see the notes after them.", "values": {"refractive_index_at_long_wavelengths": 2.93, "electronic_permittivity": 8.57, "refractive_index_at_589_nm": 3.32, "refractive_index_at_589_nm_by_polarisation": {"at 20° from c": 2.91, "at 34° from a": 3.16, "at 28° from b": 3.87}, "birefringence_at_long_wavelengths": 0.638, "birefringence_at_589_nm": 0.954, "abbe_number": null, "onset_of_direct_absorption_at_1_per_μm_eV": 1.94, "onset_above_band_gap_eV": 0.21, "onset_of_direct_absorption_at_10_per_μm_eV": 1.99, "direct_absorption_at_589_nm_per_μm": 16, "efficiency_of_an_ideal_solar_cell_0.5_μm_thick_by_direct_absorption_percent": 20.8}, "structure": {"cell": {"a": 8.398, "b": 3.782, "c": 9.478, "beta": 113.43}, "sites": [["K", "2e", 0.2302, 0.25, 0.2546], ["Co", "2e", 0.0832, 0.25, 0.6], ["Rh", "2e", 0.6739, 0.25, 0.1535], ["Se", "2e", 0.127, 0.25, 0.8614], ["Se", "2e", 0.53, 0.25, 0.8694], ["Se", "2e", 0.768, 0.25, 0.4488]], "relaxed_in": "r²SCAN", "starting_structure": "a calculated one from the Alexandria database"}, "ground_state": {"method": "r²SCAN", "program": "dft", "energy_above_hull_meV_per_atom": 2, "magnetic_order": "antiferromagnetic"}, "notes_on_the_results": {"notes": ["Every transition is moved up by 1.15 eV, which makes the least direct gap 1.94 eV, as in HSE06. The band gap in HSE06 is 1.74 eV, and without phonons nothing is absorbed between the two.", "The transition across r²SCAN's least direct gap is forbidden or nearly so: its Kane energy 2|p|²/m is under 0.01 eV. The first transition at that point whose mean Kane energy is 1 eV or more lies 1.71 eV higher. But absorption is strong just above that gap, so the transition across the least direct gap doesn't describe the edge.", "The polarisations' onsets lie close together: their spread, from where one reaches 1 per μm to where all do, is 0.04 eV.", "Up to 9 eV, the mean ε₂, smoothed by 0.1 eV, has peaks of 12 at 3.5 eV and 5.8 at 7.0 eV.", "Light of 589 nm lies above the direct gap, so the index there is the real part of a complex one, which we haven't tested and which can change fast with the wavelength. The mean index rises by 0.0220 from 656 to 486 nm, for an Abbe number of 105.0, which doesn't count, since the crystal absorbs at or near those wavelengths.", "Sunlight (AM1.5G) offers 21.5 mA/cm² above the band gap of 1.74 eV, of which a film 500 nm thick on a mirror, with no reflection at its front, absorbs 15.8 by direct transitions. With only the radiative loss of a perfect absorber with that gap, a film's efficiency would be 20.8%. That is as uncertain as the absorption near the edge.", "The shift exceeds the gap that it corrects, so the strength of the absorption near the edge is uncertain. Where that absorption is strong, the index is uncertain too, even at long wavelengths. In a magnet one shift for all transitions is crude, and those within an ion's own shell, which colour many such crystals, are missing. Its magnetic order, with its orbitals, has less symmetry than the given structure, and so adds to any difference between polarisations. Domains, or warmth, would average that part out.", "The remaining notes are on the crystal's structure and ground state.", "In its magnetic order, a distortion strains the crystal by up to 1.0% and shifts atoms by up to 0.08 Å, which is averaged out in the structure that is given."]}, "run_times": {"this_property": ["HSE06 single point with band energies (24 atoms, 18 k-points, bands at 8 k-points, spin-polarised): 3.1 min on 32 vCPUs (Intel Xeon).", "r²SCAN single point with independent-particle optics (24 atoms, 72 k-points, 325 bands, k·p interpolation between the k-points, spin-polarised): 4.2 min on 16 vCPUs (Intel Xeon).", "r²SCAN single point with independent-particle optics (24 atoms, 72 k-points, 1 k-point for the optics, 75 empty bands, spin-polarised): 3.0 min on 16 vCPUs (Intel Xeon).", "Together these used 3.6 vCPU-hours."]}}